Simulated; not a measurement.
{"material": "amorphous Si₆₆Al₂₇P₇ oxide", "family": "silicate glasses and oxynitrides", "design": {"base": "Si", "second": "P", "second_percent": 7, "third": "Al", "third_percent": 27, "fourth": null, "fourth_percent": 0, "nitrogen": 0}, "nominal_atomic_percent": {"Al": 9.31, "O": 65.52, "P": 2.41, "Si": 22.76}, "method": "One cell of this glass, which learned potentials quenched from the melt and DFT then relaxed. One cell's values scatter about the glass's. Springs kept the hot anions from pairing. So fast a quench leaves more disorder than a real glass has, and the composition may really crystallise or unmix. VASP then calculated the cells in r²SCAN+rVV10 at one k-point, without spin. A cell counts as relaxed if no force is over 0.15 eV/Å. A learned potential proposes how the ions follow a strain or a field, and directions in which it slides are pinned. That can leave one cell's modulus a fifth too high. The moduli are Voigt's averages, an upper bound. Neighbours are counted within 1.32 times the cation's usual distance to its three nearest anions, and their means are over the cations. The mean bond length averages each kind of bond's median. The formation energy is from the elements' crystals and molecules, whose runs had their own cutoff and k-meshes, with no correction. The electrons' responses are plain r²SCAN's. The spectrum is of independent electrons on a finer mesh, with the empty bands raised by HSE06's shift. Tauc's line is fitted where α is 30,000 to 200,000 per cm, and no gap is given where it ends well below the cells' lowest transitions. The index is at 633 nm, from ε∞ in a finite field, with that spectrum's dispersion.", "check_against_measurements": {"summary": "Against measurements on dense films and bulk glasses of oxides and oxynitrides, this method's mean error, and its root-mean-square error in a change, were: density 1% low and 5% (45 cases); Young's modulus 18% low and 21% (29 cases); index 1% high and 3% (34 cases); dielectric constant κ 3% low and 37% (76 cases); Tauc gap 13% low and 23% (31 cases, and 1 with no value). Over amorphous materials of all sorts, they were 1% high and 2% for 50 bond lengths, and 1% high and 13% for 53 coordination numbers. No formation energy or thermal conductivity was compared.", "properties": {"density": {"bar": "met", "least_change_taken_as_resolved": "12%"}, "Young's modulus": {"bar": "missed, with an error in a change of 21% (23% among films), against a bar of 11% and 64% for predicting no change", "least_change_taken_as_resolved": "26%"}, "refractive index": {"bar": "missed, with an error in a change of 4.1% among films, against a bar of 3.5% and 19% for predicting no change", "least_change_taken_as_resolved": "7%"}, "dielectric constant κ": {"bar": "missed, with an error in a change of 37% (45% among films), against a bar of 15% and 90% for predicting no change", "least_change_taken_as_resolved": "57%"}, "Tauc gap": {"bar": "missed, with an error in a change of 23%, against a bar of 9% and 39% for predicting no change", "least_change_taken_as_resolved": "26%"}, "mean bond length": {"bar": "missed, with an error in a change of 2.7% among films, against a bar of 2% and 22% for predicting no change", "least_change_taken_as_resolved": "4%"}, "mean coordination number": {"bar": "missed, with an error in a change of 13% (15% among films), against a bar of 10% and 69% for predicting no change", "least_change_taken_as_resolved": "17%"}}}, "atoms_in_the_cell": {"Al": 9, "O": 67, "P": 3, "Si": 23}, "density_g_per_cm3": 2.206, "youngs_modulus_gpa": 54.168, "mean_coordination": 3.971, "mean_bond_length_angstrom": 1.638, "formation_energy_ev_per_atom": -2.906, "static_dielectric_constant": 4.141, "refractive_index": 1.469, "tauc_gap_ev": 6.678, "bulk_modulus_gpa": 32.938, "shear_modulus_gpa": 22.093, "electronic_dielectric_constant": 2.135, "hse06_gap_between_levels_at_gamma_ev": 5.724, "failures": [], "structure_from_the_learned_potential": {"cubic_cell_side_angstrom": 11.556, "positions_angstrom": {"Al": [[7.209, 5.144, 8.284], [5.209, 7.289, 9.48], [1.232, 8.971, 3.76], [10.452, 0.251, 10.303], [4.193, 8.042, 2.109], [1.039, 11.227, 5.201], [2.762, 7.115, 5.464], [9.299, 7.258, 8.953], [6.135, 3.036, 3.227]], "O": [[7.157, 10.897, 3.683], [4.856, 11.056, 5.102], [6.951, 5.671, 6.649], [5.217, 10.977, 11.106], [2.031, 1.713, 8.619], [7.854, 2.788, 3.279], [6.583, 6.252, 0.687], [9.006, 5.371, 8.53], [8.501, 4.876, 4.693], [2.588, 7.681, 1.009], [6.55, 8.331, 5.836], [4.981, 8.691, 0.712], [2.112, 7.545, 3.944], [1.671, 10.795, 9.406], [10.295, 2.934, 4.158], [11.115, 4.071, 0.273], [8.02, 7.947, 8.024], [1.449, 6.97, 6.575], [11.54, 9.732, 4.903], [0.537, 0.942, 4.169], [4.318, 2.673, 9.649], [10.493, 1.111, 6.098], [8.698, 7.314, 10.597], [9.05, 9.536, 6.268], [5.903, 8.78, 10.005], [6.009, 1.058, 8.39], [2.326, 10.312, 4.401], [0.27, 0.222, 11.315], [2.274, 10.083, 0.389], [10.838, 7.444, 8.171], [3.851, 8.755, 5.867], [9.544, 4.665, 2.293], [11.028, 5.214, 6.823], [6.584, 6.018, 9.719], [8.601, 4.892, 11.297], [8.889, 2.656, 0.826], [1.46, 11.399, 6.823], [6.862, 0.898, 5.822], [9.037, 10.484, 1.705], [1.871, 3.351, 10.602], [1.465, 5.786, 11.144], [9.984, 2.999, 7.815], [3.622, 7.04, 10.107], [5.51, 1.461, 3.527], [8.554, 0.744, 7.796], [7.232, 9.56, 0.337], [9.351, 1.567, 10.173], [5.893, 4.051, 4.681], [9.56, 0.349, 3.805], [5.086, 7.399, 7.815], [7.676, 0.444, 0.339], [3.97, 5.415, 0.504], [0.791, 9.111, 2.103], [6.465, 3.608, 8.299], [5.685, 4.03, 1.899], [9.351, 10.481, 10.791], [6.885, 10.335, 7.46], [4.88, 6.554, 2.6], [11.448, 4.586, 9.332], [10.58, 7.459, 5.516], [4.374, 6.425, 5.52], [11.107, 0.578, 8.564], [9.273, 9.198, 3.793], [4.338, 9.279, 3.251], [0.492, 8.408, 11.217], [6.809, 2.456, 10.575], [2.802, 0.969, 11.04]], "P": [[1.398, 8.809, 0.727], [8.331, 10.614, 0.354], [5.671, 9.603, 11.269]], "Si": [[5.124, 7.639, 6.272], [2.816, 2.201, 9.986], [10.079, 8.946, 5.173], [10.592, 1.391, 4.486], [7.034, 0.377, 7.351], [5.311, 5.507, 1.462], [7.65, 6.185, 11.045], [1.266, 0.328, 8.293], [11.428, 6.812, 6.803], [9.973, 1.417, 7.577], [7.033, 4.871, 5.322], [5.879, 2.446, 9.229], [10.386, 4.528, 8.129], [7.618, 9.001, 6.914], [9.044, 3.782, 3.563], [8.154, 1.861, 11.197], [8.7, 10.646, 3.311], [2.92, 6.419, 11.372], [6.104, 0.343, 4.476], [9.575, 4.118, 0.769], [1.765, 11.293, 10.972], [0.69, 4.438, 10.729], [3.905, 9.869, 4.64]]}}, "structure_relaxed_by_dft": {"cubic_cell_side_angstrom": 11.562, "positions_angstrom": {"Al": [[7.21, 5.163, 8.291], [5.218, 7.304, 9.484], [1.234, 8.964, 3.767], [10.455, 0.251, 10.312], [4.206, 8.049, 2.105], [1.038, 11.218, 5.2], [2.762, 7.099, 5.467], [9.299, 7.27, 8.953], [6.14, 3.033, 3.221]], "O": [[7.155, 10.886, 3.676], [4.862, 11.058, 5.098], [6.963, 5.67, 6.647], [5.233, 10.98, 11.115], [2.03, 1.695, 8.615], [7.856, 2.778, 3.284], [6.598, 6.271, 0.688], [9.001, 5.391, 8.539], [8.518, 4.852, 4.708], [2.607, 7.692, 1.01], [6.56, 8.325, 5.824], [4.997, 8.705, 0.719], [2.113, 7.538, 3.949], [1.645, 10.788, 9.42], [10.308, 2.922, 4.134], [11.119, 4.072, 0.284], [8.024, 7.957, 8.024], [1.447, 6.976, 6.578], [11.539, 9.728, 4.893], [0.537, 0.925, 4.171], [4.311, 2.681, 9.639], [10.496, 1.137, 6.107], [8.706, 7.336, 10.599], [9.051, 9.547, 6.259], [5.92, 8.782, 10.029], [6.01, 1.07, 8.376], [2.323, 10.299, 4.412], [0.259, 0.221, 11.338], [2.268, 10.077, 0.38], [10.836, 7.462, 8.174], [3.86, 8.755, 5.857], [9.531, 4.672, 2.291], [11.025, 5.221, 6.837], [6.59, 6.04, 9.723], [8.612, 4.909, 11.293], [8.871, 2.669, 0.825], [1.437, 11.381, 6.827], [6.877, 0.893, 5.81], [9.041, 10.504, 1.704], [1.856, 3.345, 10.588], [1.479, 5.778, 11.171], [9.973, 3.01, 7.842], [3.634, 7.049, 10.118], [5.518, 1.457, 3.516], [8.556, 0.74, 7.801], [7.241, 9.576, 0.346], [9.352, 1.564, 10.186], [5.903, 4.046, 4.679], [9.562, 0.33, 3.83], [5.104, 7.426, 7.819], [7.678, 0.446, 0.335], [3.99, 5.428, 0.513], [0.814, 9.119, 2.108], [6.473, 3.625, 8.309], [5.721, 4.045, 1.9], [9.351, 10.488, 10.797], [6.88, 10.34, 7.449], [4.903, 6.569, 2.605], [11.438, 4.618, 9.355], [10.577, 7.457, 5.524], [4.378, 6.419, 5.54], [11.106, 0.583, 8.575], [9.27, 9.187, 3.785], [4.329, 9.289, 3.242], [0.49, 8.383, 11.248], [6.799, 2.453, 10.571], [2.802, 0.964, 11.036]], "P": [[1.402, 8.808, 0.732], [8.338, 10.629, 0.356], [5.689, 9.609, 11.285]], "Si": [[5.13, 7.649, 6.272], [2.81, 2.198, 9.981], [10.079, 8.943, 5.167], [10.601, 1.383, 4.49], [7.038, 0.378, 7.344], [5.333, 5.52, 1.468], [7.661, 6.205, 11.049], [1.254, 0.315, 8.297], [11.431, 6.817, 6.811], [9.972, 1.426, 7.59], [7.046, 4.857, 5.327], [5.872, 2.454, 9.222], [10.383, 4.538, 8.148], [7.62, 9.007, 6.909], [9.052, 3.772, 3.558], [8.146, 1.866, 11.199], [8.703, 10.643, 3.312], [2.93, 6.423, 11.384], [6.112, 0.338, 4.467], [9.573, 4.126, 0.765], [1.755, 11.301, 10.984], [0.687, 4.441, 10.743], [3.906, 9.876, 4.636]]}}, "run_times": ["melt and quench on the learned potential PET-MAD-S 1.6 (with VASP's single points, to correct its pressure), 6 runs (101 to 102 atoms): 5,761 to 7,866 s each on 4 vCPUs (AMD EPYC).", "r²SCAN+rVV10 relaxation in VASP, 6 runs (101 to 102 atoms): 271 to 660 s each on 16 vCPUs (AMD EPYC, Intel Xeon).", "r²SCAN response to a field in VASP, 4 runs (101 to 102 atoms): 638 to 1,121 s each on 16 vCPUs (AMD EPYC, Intel Xeon).", "r²SCAN response to a field in VASP (again, by damped steps, as the Born charges had missed their sum rule), 3 runs (101 to 102 atoms): 824 to 1,633 s each on 16 vCPUs (AMD EPYC, Intel Xeon).", "r²SCAN+rVV10 force constants in VASP, 4 runs (101 to 102 atoms): 275 to 870 s each on 16 vCPUs (AMD EPYC).", "r²SCAN+rVV10 elastic constants in VASP, 6 runs (101 to 102 atoms): 706 to 1,516 s each on 16 vCPUs (AMD EPYC, Intel Xeon).", "HSE06 levels in VASP, 4 runs (101 to 102 atoms): 134 to 171 s each on 16 vCPUs (AMD EPYC, Intel Xeon).", "r²SCAN optical spectrum in VASP, 4 runs (101 to 102 atoms): 334 to 751 s each on 16 vCPUs (AMD EPYC, Intel Xeon)."]}